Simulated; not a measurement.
{"series": "Core levels after a step on α-cristobalite SiO₂(101) with 4.9 single silanols per nm²: first SbCl₃ binds at O–H and loses Cl as HCl; and in this step HY replaces the grafted group's Cl with Y, releasing HCl", "what_changes": "the molecule HY", "about": "These values are gathered from the members' own records, and the series may have further members that aren't given here. A pair of members is compared in the methods that have both. The methods disagree on it if two put it in opposite orders, each by more than any stated margin, and it's otherwise too close to tell if one is within that margin. Signs are counted likewise. A percentage is null where the mean size is within the margin. Agreement between methods doesn't show that they're right.", "quantities": [{"quantity": "Sb 3d5/2 binding energy from the clean face's vacuum level, in eV", "methods_and_checks": ["Plane-wave PAW DFT in VASP 6.6.1, as the difference of total energies with and without a core hole, corrected on a surface for the hole's periodic images. Each functional takes the same structure, which r²SCAN+rVV10 in our DFT code relaxed, mostly from a learned potential's proposal. Each element's binding energies are tied to one measured line, so the functionals' agreement on their size shows little, and it's their changes between members that test them. The runs have a frozen core, and on our test molecules r²SCAN's 2p shifts of Al, Si, P and S were on average 6 to 7% larger than all-electron PySCF's, by up to 0.6 eV, and some metals' were off by as large a share or more. A small shift whose initial- and final-state parts nearly cancel can be off by a larger one. A member with unlike atoms of an element gives the sort that its note names. Unless the quantity names an element, that atom can be of another element from one member to the next, as the one that binds comes first. Outside metals each face has its own zero, its vacuum level, so a change of binding energy between faces includes that of their potentials, and spectra wouldn't show it as it stands. Members can differ in their site and coverage, and their own records have the known errors."], "members": [{"member": "H₂O", "note": "3d5/2 of Sb in ClHOSb, bonded to O and Cl, and to O of the surface; its own record has a doubt; its sort is unchecked against measurements. Its energy was slow to settle, probably as electrons drifted into a level that the hole pulls down, so every functional's value may include some or all of that transfer.", "r²SCAN": 536.78, "HSE06": 536.92, "PBEsol": 536.68}, {"member": "H₂S", "note": "3d5/2 of Sb in ClHSSb, bonded to Cl and S, and to O of the surface; its own record has a doubt; its sort is unchecked against measurements. Its energy was slow to settle, probably as electrons drifted into a level that the hole pulls down, so every functional's value may include some or all of that transfer.", "r²SCAN": 536.41, "HSE06": 536.54, "PBEsol": 536.33}], "agreement": {"margin": 0.1, "all methods": {"on_each_member's_sign": {"agree": 2, "disagree": 0}, "on_each_pair's_order": {"agree": 1, "disagree": 0}}, "HSE06 against r²SCAN": {"on_each_member's_sign": {"agree": 2, "disagree": 0}, "on_each_pair's_order": {"agree": 1, "disagree": 0}, "mean_difference": 0.135, "mean_absolute_difference_as_percent_of_the_mean_size": 0.0, "mean_absolute_difference_in_changes_between_members_as_percent_of_their_mean_size": 2.7}, "PBEsol against r²SCAN": {"on_each_member's_sign": {"agree": 2, "disagree": 0}, "on_each_pair's_order": {"agree": 1, "disagree": 0}, "mean_difference": -0.09, "mean_absolute_difference_as_percent_of_the_mean_size": 0.0, "mean_absolute_difference_in_changes_between_members_as_percent_of_their_mean_size": 5.4}}}, {"quantity": "Cl 2p3/2 binding energy from the clean face's vacuum level, in eV", "methods_and_checks": ["Plane-wave PAW DFT in VASP 6.6.1, as the difference of total energies with and without a core hole, corrected on a surface for the hole's periodic images. Each functional takes the same structure, which r²SCAN+rVV10 in our DFT code relaxed, mostly from a learned potential's proposal. Each element's binding energies are tied to one measured line, so the functionals' agreement on their size shows little, and it's their changes between members that test them. The runs have a frozen core, and on our test molecules r²SCAN's 2p shifts of Al, Si, P and S were on average 6 to 7% larger than all-electron PySCF's, by up to 0.6 eV, and some metals' were off by as large a share or more. A small shift whose initial- and final-state parts nearly cancel can be off by a larger one. A member with unlike atoms of an element gives the sort that its note names. Unless the quantity names an element, that atom can be of another element from one member to the next, as the one that binds comes first. Outside metals each face has its own zero, its vacuum level, so a change of binding energy between faces includes that of their potentials, and spectra wouldn't show it as it stands. Members can differ in their site and coverage, and their own records have the known errors."], "members": [{"member": "H₂O", "note": "2p3/2 of Cl in ClHOSb, bonded to Sb; its own record has a doubt; its sort is unchecked against measurements. Its energy was slow to settle, probably as electrons drifted into a level that the hole pulls down, so every functional's value may include some or all of that transfer.", "r²SCAN": 204.96, "HSE06": 204.96, "PBEsol": 204.99}, {"member": "H₂S", "note": "2p3/2 of Cl in ClHSSb, bonded to Sb; its own record has a doubt; its sort is unchecked against measurements. Its energy was slow to settle, probably as electrons drifted into a level that the hole pulls down, so every functional's value may include some or all of that transfer.", "r²SCAN": 204.76, "HSE06": 204.76, "PBEsol": 204.79}], "agreement": {"margin": 0.1, "all methods": {"on_each_member's_sign": {"agree": 2, "disagree": 0}, "on_each_pair's_order": {"agree": 1, "disagree": 0}}, "HSE06 against r²SCAN": {"on_each_member's_sign": {"agree": 2, "disagree": 0}, "on_each_pair's_order": {"agree": 1, "disagree": 0}, "mean_difference": 0.0, "mean_absolute_difference_as_percent_of_the_mean_size": 0.0, "mean_absolute_difference_in_changes_between_members_as_percent_of_their_mean_size": 0.0}, "PBEsol against r²SCAN": {"on_each_member's_sign": {"agree": 2, "disagree": 0}, "on_each_pair's_order": {"agree": 1, "disagree": 0}, "mean_difference": 0.03, "mean_absolute_difference_as_percent_of_the_mean_size": 0.0, "mean_absolute_difference_in_changes_between_members_as_percent_of_their_mean_size": 0.0}}}, {"quantity": "shift from the substrate's own line, of a surface atom that the species has changed, in eV", "methods_and_checks": ["Plane-wave PAW DFT in VASP 6.6.1, as the difference of total energies with and without a core hole, corrected on a surface for the hole's periodic images. Each functional takes the same structure, which r²SCAN+rVV10 in our DFT code relaxed, mostly from a learned potential's proposal. Each element's binding energies are tied to one measured line, so the functionals' agreement on their size shows little, and it's their changes between members that test them. The runs have a frozen core, and on our test molecules r²SCAN's 2p shifts of Al, Si, P and S were on average 6 to 7% larger than all-electron PySCF's, by up to 0.6 eV, and some metals' were off by as large a share or more. A small shift whose initial- and final-state parts nearly cancel can be off by a larger one. A member with unlike atoms of an element gives the sort that its note names. Unless the quantity names an element, that atom can be of another element from one member to the next, as the one that binds comes first. Outside metals each face has its own zero, its vacuum level, so a change of binding energy between faces includes that of their potentials, and spectra wouldn't show it as it stands. Members can differ in their site and coverage, and their own records have the known errors."], "members": [{"member": "H₂O", "note": "1s of surface O bonded to Si, and to Sb of the species; its own record has a doubt; its sort is unchecked against measurements. Its energy was slow to settle, probably as electrons drifted into a level that the hole pulls down, so every functional's value may include some or all of that transfer.", "HSE06": -0.79, "PBEsol": -0.71}, {"member": "H₂S", "note": "1s of surface O bonded to Si, and to Sb of the species; its own record has a doubt; its sort is unchecked against measurements. Its energy was slow to settle, probably as electrons drifted into a level that the hole pulls down, so every functional's value may include some or all of that transfer.", "HSE06": -0.97, "PBEsol": -0.88}]}]}